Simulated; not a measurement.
{"formula": "Ni3Cu", "space_group": "Cmmm", "property": "magnetic ground state among collinear orders", "method": {"name": "r²SCAN", "program": "dft", "known_error": "On metals of V to Ni other than oxides and halides in our tests, it told rightly whether a magnet has a net moment or is an antiferromagnet in 82 of 96, made strong magnets' net moments 14% too large on average, and gave moments to 13 of 22 that have no magnetic order. Its competing phases and elements may have used one too. Put on one zero, their energies agreed within 0.13 meV per atom in nine of ten, but about one magnetic run in fifty ended in another state."}, "notes": ["The moments are spins alone, and a site's is that within a sphere whose radius is about 0.4 of its atom's shortest bond.", "A label such as Ni1 counts that element's sites, in the structure's order.", "Moments that are too large can reverse the polarisation's sign, as they do in iron.", "In our tests r²SCAN made most magnetic metals' net moments too large, a few by over half. A weak moment can be several times too large, and even a large one may not be real."], "caution": "Some of these results are doubtful; see the notes after them.", "values": {"magnetic_order": "ferromagnetic", "kind_of_order_is_decided_in_this_method": true, "net_moment_μB_per_formula_unit": 1.81, "magnetisation_T": 0.49, "site_moments_μB": {"Ni1": 0.72, "Ni2": 0.63}, "spin_polarisation_at_fermi_level_percent": -67, "list_of_orders": [{"order": "parallel spins", "energy_meV_per_magnetic_atom": 0}, {"order": "spins opposed in none of the Ni1–Ni1 pairs at 2.46 Å, none of the Ni2–Ni2 pairs at 2.46 Å, none of the Ni1–Ni2 pairs at 2.47 Å, half of the Ni2–Ni2 pairs at 4.29 Å and half of the Ni1–Ni1 pairs at 4.29 Å (0.7 μB on only 2/3 of the Ni)", "energy_meV_per_magnetic_atom": 32}, {"order": "spins opposed in all of the Ni2–Ni2 pairs at 2.46 Å and half at 4.29 Å (0.5 μB on only 2/3 of the Ni)", "energy_meV_per_magnetic_atom": 52}, {"order": "spins opposed in all of the Ni1–Ni1 pairs at 2.46 Å and all at 4.29 Å (0.5 μB on only 1/3 of the Ni)", "energy_meV_per_magnetic_atom": 59}]}, "structure": {"cell": {"a": 4.96, "b": 7.008, "c": 2.463}, "sites": [["Ni", "2a", 0, 0, 0], ["Ni", "4f", 0.25, 0.25, 0.5], ["Cu", "2b", 0.5, 0, 0]], "relaxed_in": "r²SCAN", "starting_structure": "a calculated one from the Alexandria database"}, "ground_state": {"method": "r²SCAN", "program": "dft", "energy_above_hull_meV_per_atom": 45}, "notes_on_the_results": {"notes": ["By their coarse meshes of k-points, the list's energies can be several meV off.", "The polarisation is averaged over about 0.1 eV, and is negative since it favours the minority spin.", "Another structure of this formula, one from Alexandria in space group R-3m, lies 19 meV per atom below the crystal.", "This is the lowest state found from 11 collinear starts. The list's distances and energies, per Ni, are from rougher runs with fewer k-points, on the structure relaxed from parallel spins. With the two compared states relaxed and with the full k-points, the best other state lies 33 meV per Ni higher. The list leaves out further states, from +52 up."]}}